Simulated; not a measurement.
{"formula": "SrAl2", "space_group": "Imma", "property": "core-level binding energy in X-ray photoemission", "of": {"line": "Al 2p3/2"}, "method": {"name": "HSE06 without the valence electrons' spin–orbit coupling, with a core electron lifted to the Fermi level on one atom in a supercell of 24 atoms, and the valence electrons relaxed (ΔSCF)", "program": "our DFT code", "known_error": "In our tests without moments, this calculation in HSE06 missed 25 measured lines of B to Ti by 0.45 eV on average, mostly on the low side."}, "notes": ["The energies are the calculation's own, with no measured line to set their scale. In the supercell, our DFT code's search for a lower state of the electrons was off. Satellites, vibrations and surfaces are left out."], "caution": "The crystal's structure or ground state is in some doubt; see the notes after the results.", "values": {"binding_energy_from_the_fermi_level_eV": 72.68, "counted_from": "the Fermi level"}, "structure": {"cell": {"a": 4.805, "b": 7.934, "c": 7.906}, "sites": [["Sr", "4e", 0, 0.25, 0.0509], ["Al", "8h", 0, 0.0691, 0.6609]], "relaxed_in": "r²SCAN", "starting_structure": "a calculated one from the Materials Project"}, "ground_state": {"method": "r²SCAN", "program": "our DFT code", "energy_above_hull_meV_per_atom": 0, "magnetic_order": "none"}, "notes_on_the_results": {"notes": ["The same calculation in plain r²SCAN gives 74.10 eV. Part of that difference is the core's own, and alike in all of the element's crystals.", "The remaining notes are on the crystal's structure and ground state.", "Only estimates put some other structures of this formula higher, so one may still be lower. They rest partly on a stored DFT result in VASP's r²SCAN, shifted by a fit to the scale of our DFT code's r²SCAN, and partly on a structure that a learned potential relaxed, and DFT didn't."]}, "run_times": {"this_property": ["Our DFT code, HSE06 single point (6 atoms, 180 k-points): 8.4 min on 16 vCPUs (AMD EPYC).", "Our DFT code, HSE06 ΔSCF core-level binding energy from a ground state and a spin-polarised core-hole run (24 atoms, 45 k-points): 7.5 min on 32 vCPUs (AMD EPYC).", "Our DFT code, r²SCAN single point (6 atoms, 180 k-points): 5 s on 4 vCPUs (AMD EPYC).", "Our DFT code, r²SCAN ΔSCF core-level binding energy from a ground state and a spin-polarised core-hole run (24 atoms, 45 k-points): 39 s on 16 vCPUs (AMD EPYC).", "Together these used 6.4 vCPU-hours."]}}